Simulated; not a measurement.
{"formula": "MgSnF4", "space_group": "C2", "property": "relaxed structure and formation energy", "method": {"name": "r²SCAN+rVV10", "program": "dft", "known_error": "On layered crystals in our tests, it missed measured formation enthalpies by 0.08 eV per atom and volumes by 1.9% on average; but in 131 F-rich crystals, r²SCAN+rVV10, mostly without a U, made every volume smaller than the measured one, by 6% on average. Its competing phases and elements may have used any of our builds. Put on one zero, their energies agreed within 0.13 meV per atom in nine of ten, but about one magnetic run in fifty ended in another state."}, "notes": ["A learned potential took the relaxation's first steps, and DFT finished it. No distortion of lower symmetry was looked for, except any that an order of spins or orbitals brings, so the crystal may be unstable against one.", "The values with spin–orbit coupling rest on a further run, with no atom moved. All the others leave it out.", "The hull is built from a list of measured and predicted phases of these elements, in the same method. Most of those were relaxed by a learned potential and then loosely by DFT, which in a few left the potential's cell as it was.", "A label such as Mg1 counts that element's sites, in the structure's order.", "The formation energy is relative to hcp Mg, grey Sn and F₂ molecules.", "The relaxed crystal is itself among the listed phases, one from the Materials Project.", "The gap of a halide in r²SCAN+rVV10 is typically 25 to 35% too narrow, by our tests."], "values": {"formation_energy_eV_per_atom": -3.114, "energy_above_hull_meV_per_atom": 45, "cohesive_energy_eV_per_atom": 4.59, "band_gap_eV": 3.8, "gap_is_direct": false, "least_direct_gap_eV": 3.84, "density_g_per_cm3": 4.42, "volume_Å3_per_atom": 13.71, "magnetic_order": "none", "formation_energy_with_spin_orbit_eV_per_atom": -3.108, "band_gap_with_spin_orbit_eV": 3.77, "least_direct_gap_with_spin_orbit_eV": 3.81, "dimensions_of_bonding": 2, "is_polar": true, "nearest_neighbours_Å": {"Mg–F": 1.93, "Sn–F": 2.09}, "neighbours": {"Mg1 and Mg2": "6 F at 1.93 to 2.04 Å [MgF₆ octahedron, angles 77 to 107°]", "Sn": "6 F (3 at 2.09 to 2.23 and 3 at 2.59 to 2.82 Å) [1 more F at 3.21 Å]", "F1": "2 Mg at 1.99 and 2.03 Å and 1 Sn at 2.23 Å", "F2": "2 Mg at 1.93 Å (131° apart) and 1 Sn at 2.82 Å", "F3 and F4": "1 Mg at 2.00 to 2.04 Å and 2 Sn (1 at 2.09 to 2.14 and 1 at 2.59 to 2.82 Å)"}, "shortest_distances_of_other_pairs_Å": {"Mg–Sn": 3.36, "Mg–Mg": 3.51, "Sn–Sn": 3.68}, "lowest_mixture_of_other_formulas": [{"formula": "MgF2", "space_group": "P4_2/mnm", "share_of_atoms": 0.5, "formation_energy_eV_per_atom": -3.872, "structure_is_from": "the Materials Project"}, {"formula": "SnF2", "space_group": "Pbcn", "share_of_atoms": 0.5, "formation_energy_eV_per_atom": -2.446, "structure_is_from": "our own calculations"}], "energy_above_that_mixture_meV_per_atom": 45}, "structure": {"cell": {"a": 13.095, "b": 5.43, "c": 4.891, "beta": 108.88}, "sites": [["Mg", "2a", 0, 0, 0], ["Mg", "2b", 0, 0.4643, 0.5], ["Sn", "4c", 0.2081, 0.8578, 0.7336], ["F", "4c", 0.0532, 0.7401, 0.7919], ["F", "4c", 0.0644, 0.2241, 0.795], ["F", "4c", 0.1385, 0.0166, 0.327], ["F", "4c", 0.1497, 0.538, 0.476]], "relaxed_in": "r²SCAN+rVV10", "before_relaxation": {"source": "a calculated one from the Materials Project", "space_group": "C2", "cell": {"a": 13.162, "b": 5.531, "c": 5.085, "beta": 108.83}, "sites": [["Mg", "2a", 0, 0, 0], ["Mg", "2b", 0, 0.4659, 0.5], ["Sn", "4c", 0.2042, 0.8766, 0.7215], ["F", "4c", 0.0527, 0.7394, 0.7917], ["F", "4c", 0.0662, 0.2222, 0.7885], ["F", "4c", 0.1375, 0.0254, 0.3134], ["F", "4c", 0.1484, 0.5541, 0.4704]]}}, "notes_on_the_results": {"notes": ["Through its 6 F, each Mg shares edges with 2 Sn, and corners with 4 Mg (Mg–F–Mg 131 to 142°) and 4 Sn. Through its 6 F, Sn shares edges with 2 Mg and 2 Sn, and corners with 4 Mg.", "The strongest bonds, judged by their lengths, form layers, and the shortest contact between those is Sn–F at 2.59 Å. The longer bonds between the layers would make it count as three-dimensional if all were about 0.1 Å shorter, so calling it layered says little about how firmly the layers hold.", "Another structure of this formula, one from Alexandria in space group P-1, lies 23 meV per atom below the crystal. That structure has a formation energy of −3.137 eV per atom and 13.0 Å³ per atom, and is listed with 12 atoms in its primitive cell. On its own mesh of k-points, that structure's gap is 3.9 eV in r²SCAN+rVV10.", "The SnF₂ in the mixture lies 5 meV per atom below a measured form, which is in space group C2/c (COD 1523455).", "No moments survive from a start with parallel spins.", "The band gap is indirect, from Γ to a point near k = (0.1, 0.3, −0.51). The least direct gap lies at Γ. Here k is in the reciprocal axes of the conventional cell."]}, "run_times": {"relaxation_and_ground_state": ["The learned potential PET-MAD, first guess at the structure, which DFT may not use (12 atoms): 13 s on 4 vCPUs (AMD EPYC).", "r²SCAN+rVV10 single point, 2 runs (12 atoms): 6 s (48 k-points) and 28 s (60 k-points, spin-polarised) on 4 vCPUs.", "r²SCAN+rVV10 relaxation, 2 runs (12 atoms): 3 s (243 k-points, 2 steps) and 5 s (60 k-points, 9 steps) on one H100 GPU.", "r²SCAN+rVV10 single point with band energies, 3 runs (12 atoms, 60 k-points): from 9 s (bands at 27 k-points) to 32 s (bands at 116 k-points) on 4 vCPUs (Intel Xeon), summing to 53 s.", "r²SCAN+rVV10+SOC single point with band energies (12 atoms, 48 k-points, bands at 11 k-points): 30 s on 4 vCPUs (Intel Xeon Platinum 8259CL).", "Together these used 8.7 vCPU-minutes and 8 s of an H100."]}}